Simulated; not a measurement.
{"formula": "BaGa2Al4", "space_group": "Cmmm", "property": "plasma frequency and Fermi velocity", "method": {"name": "r²SCAN", "program": "The DFT code and BoltzTraP2 26.3.1", "known_error": "In our tests on 28 metals, its plasma frequencies missed the measured ones by 13% in the median and were mostly too high, most of all in the magnets Fe and FeSn, at 1.7 and 2.6 times the measured."}, "notes": ["BoltzTraP2 interpolated the bands from 1632 irreducible k-points. The sums over the Fermi surface are at 300 K, without spin–orbit coupling. The plasma frequency is Drude's, unscreened. All electrons are taken to have one mean free path λ, which isn't calculated. Correlations that make electrons heavier are left out."], "structure": {"cell": {"a": 4.478, "b": 15.052, "c": 4.368}, "sites": [["Ba", "2a", 0, 0, 0], ["Ga", "4j", 0, 0.4029, 0.5], ["Al", "4i", 0, 0.3052, 0], ["Al", "4j", 0, 0.1912, 0.5]], "relaxed_in": "r²SCAN", "starting_structure": "a calculated one from the Alexandria database"}, "values": {"plasma_frequency_eV": 5.63, "rms_fermi_velocity_1e5_m_per_s": 9.26, "resistivity_times_mean_free_path_1e-16_ohm_m2": 16.0, "lowest_plasma_frequency_eV": 4.28, "highest_plasma_frequency_eV": 6.32, "resistivity_times_mean_free_path_along_best_axis_1e-16_ohm_m2": 12.8, "resistivity_times_mean_free_path_along_worst_axis_1e-16_ohm_m2": 26.3}, "ground_state": {"method": "r²SCAN", "program": "dft", "energy_above_hull_meV_per_atom": 58, "magnetic_order": "none"}, "notes_on_the_results": {"notes": ["The plasma frequency is 6.32 eV along a, 6.07 along c and 4.28 along b, with a root mean square of 5.63. On their own k-mesh, these sums have 0.30 states per eV and atom at the Fermi level.", "The resistivity times λ is 12.8 × 10⁻¹⁶ Ω m² along c, 13.9 along a and 26.3 along b, with a harmonic mean of 16.0."]}, "run_times": {"this_property": ["r²SCAN single point with band energies (7 atoms, 336 k-points, bands at 102 k-points): 12 s on 4 vCPUs (AMD EPYC).", "r²SCAN single point with band energies, 6 runs (7 atoms, 336 k-points): from 7 s (bands at 261 k-points) to 21 s (bands at 1,632 k-points) on 16 vCPUs (AMD EPYC), summing to 63 s.", "BoltzTraP2, band interpolation and Boltzmann transport, 4 runs (7 atoms, 4 bands): from 8 s (102 irreducible k-points) to 23 s (1,632 irreducible k-points) on 4 vCPUs (AMD EPYC), summing to 50 s.", "Together these used 21 vCPU-minutes."]}}